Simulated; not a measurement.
{"title": "On amorphous ZrF₄, one Zr atom takes 1 acac in exchange for the surface's halide", "sort": "ligand exchange", "process": "A model of a step in thermal atomic layer etching. Materials and reagents are varied systematically, so this pair needn't be a known or workable etch.", "surface": "amorphous ZrF₄. The reacting atom is one of the top Zr atoms, chosen for its low coordination. It starts with 6 F as neighbours, of which 1 F is terminal.", "notation": "Each energy is that of its equation's right side less the left, so it's negative where energy is released. What isn't in square brackets is a gas. acac is acetylacetonate.", "series": [{"series": "On fluorides and fluorinated surfaces, a metal atom takes 1 acac in exchange for the surface's halide", "what_changes": "the surface", "here": "amorphous ZrF₄"}, {"series": "On surfaces of ZrF₄, a metal atom takes 1 acac in exchange for the surface's halide", "what_changes": "the face or the site", "here": "amorphous ZrF₄"}, {"series": "On amorphous ZrF₄, one Zr atom takes 1 of an anionic ligand in exchange for the surface's halide", "what_changes": "the ligand", "here": "acac"}, {"series": "On amorphous ZrF₄, one Zr atom takes one acac after another", "what_changes": "their number", "here": 1}], "method": {"slab": "The slab is the lowest of 16 melts that were quenched within about 25 ps by the learned potential PET-MAD with D3(BJ). Both its sides were relaxed in r²SCAN+rVV10 before its lowest atoms were held. For this record DFT relaxed all but the 29 held atoms of the slab's 105 (Zr₂₁F₈₄), in a periodic cell of 11.80 by 11.80 Å at 90° (1.39 nm²) that is 32.5 Å high.", "dft": "Plane-wave PAW DFT in our DFT code, with a cutoff of 570 eV (around which the plane waves fade out), the Γ point alone, Gaussian smearing of 0.02 eV and a dipole correction. Each gas is one molecule in a box, at the same cutoff. Structures were converged on r²SCAN+rVV10's own forces, to 0.03 eV/Å unless a doubt says otherwise, by our optimiser, in which a learned potential only chooses the next point. Each energy is then a single point with a search for lower electronic states, magnetic ones included. The values in HSE06-D3(BJ), rev-vdW-DF2, RPBE and ωB97M-V are such single points on r²SCAN+rVV10's structures, and not those methods' own minima or saddles. RPBE has no dispersion term, so can put a state that dispersion binds, as it does a large adsorbed molecule, far too high.", "search": "Each changed surface was searched with the potential PET-MAD-S 1.6, learned from r²SCAN without spin, with D3(BJ) added, in 144 to 480 relaxations from random starts, short hot dynamics, ligands placed anew and hops of anions. Only forms in which every ligand is whole and bonded to the reacting atom, and no other metal atom has moved by over 1.6 Å, were counted. Those counts include a deeper search, from new starts and with more moves of anions, for the surface without its Zr atom and 4 F. Molecules' shapes and spins were searched with the learned potential OrbMol-v2. DFT relaxed the lowest one or few of each, and its own lowest is given. A lower form may exist."}, "known_errors": ["This sort missed our check against the temperatures at which chlorosilanes and TiCl₄ begin to etch fluoride powders, which tests only an order. Over 17 cases, the energy of an atom's whole removal from one flat face in r²SCAN+rVV10 put 28 of 38 like pairs (74%) in the measured order, where the mark was 75% and chance gives 50%. Those cases rest on seven slabs, and no other ligand or sort of surface was tested.", "Those repeats were made without any deeper search. On halides, slabs with 1.5 to 2.1 times the atoms changed 12 cases' energies by 0.076 eV on average (2.1% of their mean size), and by at most 0.22. VASP, on the same structures and where it found the same total moments, changed 26 cases' energies by 0.035 eV on average (1.3% of their mean size), and by at most 0.18. A finer k-mesh changed 24 cases' energies by 0.007 eV on average (0.2% of their mean size), and by at most 0.08.", "With two or more ligands on the atom, one search alone can miss a far lower form. ", "Molecules and crystals passed our check of the changes between like cases, against measured or tabulated enthalpies, which include the vibrations that these energies lack. r²SCAN+rVV10's mean errors, with their shares of the enthalpies' mean size, were 0.17 eV (5%) for 19 sublimations of halides, 0.10 eV (9%) for 13 gaseous dimers and adducts, 0.31 eV (33%) for 9 gas reactions that each exchange two to four F for Cl (half of it from InF₃ alone) and 0.33 eV (35%) for 4 reactions that form gaseous acetylacetonates. In the first two groups its values mostly lie above the enthalpies. On r²SCAN+rVV10's structures the four shares were 4, 8, 50 and 52% in HSE06-D3(BJ); 11, 10, 39 and 46% in rev-vdW-DF2; 43, 42, 41 and 53% in RPBE; 4, 5, 35 and 24% in ωB97M-V.", "Energies are electronic ones, extrapolated to no smearing, with no zero-point, thermal or entropy terms and no spin–orbit coupling. They hold for this slab and coverage, and the slab's size wasn't varied for this case.", "These are differences between minima. No barrier was calculated, nor any decomposition of the ligands, and each gas is the one written molecule, though some would condense or form larger ones."], "doubts": ["An amorphous surface has many unlike sites, and this is one site of one small model."], "values": [{"quantity": "energy to take up the last ligand from its acid", "definition": "[the starting surface] + Hacac → [the surface with 1 acac on its Zr atom and 1 F fewer] + HF", "eV": {"r²SCAN+rVV10": -0.72, "HSE06-D3(BJ)": -0.71, "rev-vdW-DF2": -0.51, "RPBE": 0.31, "ωB97M-V": -0.81}, "agreement": "The 4 methods with dispersion agree on the sign, and span 0.30 eV, or 42% of r²SCAN+rVV10's value. RPBE, without dispersion, has the opposite sign to r²SCAN+rVV10."}, {"quantity": "energy for the atom to leave with its ligands", "definition": "[the surface with 1 acac on its Zr atom and 1 F fewer] → [the surface without its Zr atom and 4 F] + ZrF₃(acac)", "eV": {"r²SCAN+rVV10": 3.47, "HSE06-D3(BJ)": 3.21, "rev-vdW-DF2": 2.78, "ωB97M-V": 3.49}}, {"quantity": "energy for the atom to leave as its plain halide", "definition": "[the starting surface] → [the surface without its Zr atom and 4 F] + ZrF₄", "eV": {"r²SCAN+rVV10": 2.97, "HSE06-D3(BJ)": 2.73, "rev-vdW-DF2": 2.39, "ωB97M-V": 2.97}}, {"quantity": "energy of the whole removal from this site", "definition": "[the starting surface] + Hacac → [the surface without its Zr atom and 4 F] + ZrF₃(acac) + HF", "eV": {"r²SCAN+rVV10": 2.74, "HSE06-D3(BJ)": 2.5, "rev-vdW-DF2": 2.27, "ωB97M-V": 2.67}}, {"quantity": "energy to take up the last ligand from another reagent", "definition": "[the starting surface] + Sn(acac)₂ → [the surface with 1 acac on its Zr atom and 1 F fewer] + SnF(acac)", "eV": {"r²SCAN+rVV10": -0.95, "HSE06-D3(BJ)": -0.94, "rev-vdW-DF2": -0.77, "RPBE": -0.26, "ωB97M-V": -0.96}, "agreement": "The 4 methods with dispersion agree on the sign, and span 0.19 eV, or 20% of r²SCAN+rVV10's value. RPBE, without dispersion, has the same sign as r²SCAN+rVV10."}, {"quantity": "energy of the whole removal from this site by that reagent", "definition": "[the starting surface] + Sn(acac)₂ → [the surface without its Zr atom and 4 F] + ZrF₃(acac) + SnF(acac)", "eV": {"r²SCAN+rVV10": 2.52, "HSE06-D3(BJ)": 2.27, "rev-vdW-DF2": 2.01, "ωB97M-V": 2.53}}], "states": {"about": "All of these are r²SCAN+rVV10's, unless a key names another method. An atom's number is its place in the cell, and a bonded neighbour is any atom within about 1.3 times the sum of the covalent radii. A slab's gap and edges are those of the whole thin slab at its k-points, surface states and underside included, so they aren't the material's own. Where a molecule has no bound empty level, its LUMO is a state of its box. The dipole is the whole cell's, and is positive where its positive end is on top. Numbers differ from state to state. Positions are those of the reacting atom, its ligands and their bonded neighbours, or of the atoms around a vacancy, with the vacuum along +z.", "each": [{"state": "the starting surface", "formula": "Zr₂₁F₈₄", "bonded_neighbours_Å": {"Zr91": "F26 1.87, F61 2.02, F31 2.03, F56 2.04, F35 2.05, F71 2.12"}, "bonds_that_tie_it_to_the_surface_Å": {"Zr91": [2.02, 2.03, 2.04, 2.05, 2.12]}, "bader_charges_e": {"Zr91": 2.89}, "gap_eV": {"r²SCAN+rVV10": 5.57, "HSE06-D3(BJ)": 7.06}, "band_edges_from_the_vacuum_eV": {"r²SCAN+rVV10": {"highest_filled": -10.66, "lowest_empty": -5.09}, "HSE06-D3(BJ)": {"highest_filled": -11.84, "lowest_empty": -4.78}}, "dipole_e_Å": -0.31, "positions_Å": "F26 0.28 5.49 17.56; F31 -1.58 5.10 15.17; F35 2.39 5.20 15.39; F56 0.40 7.38 15.39; F61 0.55 3.36 15.47; F71 0.56 5.50 13.59; Zr91 0.37 5.36 15.69"}, {"state": "the surface with 1 acac on its Zr atom and 1 F fewer", "formula": "Zr₂₁C₅H₇O₂F₈₃", "other_starts_relaxed_by_dft_lie_higher_by_eV": [0.01, 0.25, 0.3], "bonded_neighbours_Å": {"Zr90": "O105 2.06, O111 2.07, F55 2.07, F60 2.07, F30 2.10, F34 2.10, F70 2.11"}, "bonds_that_tie_it_to_the_surface_Å": {"Zr90": [2.07, 2.07, 2.1, 2.1, 2.11]}, "ligands'_bonds_to_metal_atoms_Å": ["acac: O105–Zr90 2.06, O111–Zr90 2.07"], "rise_from_its_starting_place_Å": -0.03, "bader_charges_e": {"Zr90": 2.86, "O105": -1.22, "O111": -1.22, "sum over the ligands": -0.52}, "gap_eV": {"r²SCAN+rVV10": 3.42, "HSE06-D3(BJ)": 4.25}, "band_edges_from_the_vacuum_eV": {"r²SCAN+rVV10": {"highest_filled": -6.92, "lowest_empty": -3.5}, "HSE06-D3(BJ)": {"highest_filled": -7.42, "lowest_empty": -3.18}}, "dipole_e_Å": 0.95}, {"state": "Hacac", "formula": "C₅H₈O₂", "bonded_neighbours_Å": {"H1": "O8 1.03"}, "bader_charges_e": {"H1": 0.65, "O8": -1.2}}, {"state": "HF", "formula": "HF", "bonded_neighbours_Å": {"H1": "F2 0.92"}, "bader_charges_e": {"H1": 0.72, "F2": -0.72}}, {"state": "the surface without its Zr atom and 4 F", "formula": "Zr₂₀F₈₀", "other_starts_relaxed_by_dft_lie_higher_by_eV": [0.04, 0.15, 0.18, 0.2], "bonded_neighbours_Å": {"F26": "Zr81 1.88", "F67": "Zr86 2.07, Zr82 2.27", "Zr81": "F26 1.88, F5 2.03, F22 2.06, F23 2.13, F55 2.13, F24 2.14, F15 2.39", "Zr82": "8 F at 1.87 to 2.27", "Zr86": "8 F at 2.04 to 2.71", "F34": "Zr90 1.88", "Zr100": "F20 1.88, F30 1.91, F47 2.07, F39 2.08, F45 2.10, F68 2.21", "Zr91": "F40 1.86, F33 2.06, F15 2.08, F19 2.12, F18 2.14, F1 2.26, F58 2.27"}, "gap_eV": {"r²SCAN+rVV10": 5.75, "HSE06-D3(BJ)": 7.24}, "dipole_e_Å": -0.05, "positions_Å": "F26 10.08 4.78 15.34; F34 16.35 15.96 15.55; F67 12.20 6.80 13.77; Zr81 9.21 3.91 13.92; Zr82 11.97 9.03 14.14; Zr86 11.76 6.28 11.81; Zr91 7.92 8.02 14.15; Zr100 13.15 12.91 14.83"}, {"state": "ZrF₃(acac)", "formula": "ZrC₅H₇O₂F₃", "other_starts_relaxed_by_dft_lie_higher_by_eV": [0.0], "bonded_neighbours_Å": {"Zr1": "F3 1.91, F4 1.91, F2 1.92, O11 2.10, O5 2.15"}, "bader_charges_e": {"Zr1": 2.76, "F2": -0.71, "F3": -0.7, "F4": -0.7, "O5": -1.25, "O11": -1.25}, "homo_lumo_gap_eV": {"r²SCAN+rVV10": 3.85, "HSE06-D3(BJ)": 4.67}, "positions_Å": "Zr1 7.02 9.44 8.61; F2 5.69 10.17 9.78; F3 7.22 10.89 7.39; F4 6.06 7.94 7.93; O5 8.85 8.58 7.85; C6 9.98 8.24 8.32; C7 10.96 7.68 7.35; C8 10.31 8.38 9.68; C9 9.42 8.90 10.62; C10 9.80 9.02 12.05; O11 8.23 9.29 10.33; H12 11.14 8.41 6.56; H13 10.53 6.80 6.88; H14 11.91 7.42 7.82; H15 11.29 8.07 10.01; H16 9.09 8.46 12.66; H17 9.71 10.07 12.35; H18 10.81 8.67 12.25"}, {"state": "ZrF₄", "formula": "ZrF₄", "bonded_neighbours_Å": {"Zr1": "F5 1.90, F3 1.90, F2 1.90, F4 1.90"}, "bader_charges_e": {"Zr1": 2.75, "F5": -0.69}}, {"state": "Sn(acac)₂", "formula": "SnC₁₀H₁₄O₄", "bonded_neighbours_Å": {"Sn1": "O8 2.15, O22 2.15, O2 2.26, O16 2.26"}, "bader_charges_e": {"Sn1": 1.45, "O22": -1.25}}, {"state": "SnF(acac)", "formula": "SnC₅H₇O₂F", "bonded_neighbours_Å": {"Sn1": "F2 1.96, O9 2.13, O3 2.13"}, "bader_charges_e": {"F2": -0.76, "O9": -1.25}}]}, "run_times": ["r²SCAN+rVV10 relaxation in our DFT code, with the learned potential PET-MAD choosing the steps, 15 runs (100 to 118 atoms): 66 to 453 s each on 16 vCPUs (AMD EPYC, Intel Xeon).", "r²SCAN+rVV10 single point in our DFT code, with a search for lower electronic states, 15 runs (100 to 118 atoms): 83 to 688 s each on 16 vCPUs (AMD EPYC, Intel Xeon, Intel Xeon 6975P-C).", "search for low forms with the learned potential PET-MAD and D3(BJ), 6 runs (100 to 118 atoms): 1,518 to 4,433 s each on 16 vCPUs (AMD EPYC, Intel Xeon).", "rev-vdW-DF2 single point in our DFT code, with a search for lower electronic states, 4 runs (100 to 118 atoms): 84 to 153 s each on 16 vCPUs (AMD EPYC, Intel Xeon).", "RPBE single point in our DFT code, with a search for lower electronic states, 4 runs (100 to 118 atoms): 38 to 93 s each on 16 vCPUs (AMD EPYC, Intel Xeon).", "HSE06-D3(BJ) single point in our DFT code, with a search for lower electronic states, 4 runs (100 to 118 atoms): 17 to 21 s each on one H100.", "ωB97M-V single point in our DFT code, with a search for lower electronic states, 4 runs (100 to 118 atoms): 43 to 83 s each on one H100.", "search for a molecule's low forms with the learned potential OrbMol-v2, 6 runs (2 to 29 atoms): 13 to 932 s each on 8 vCPUs (AMD EPYC, Intel Xeon).", "r²SCAN+rVV10 relaxation of a molecule in our DFT code, with the learned potential OrbMol-v2 choosing the steps, 7 runs (2 to 29 atoms): 12 to 823 s each on 16 vCPUs (AMD EPYC).", "r²SCAN+rVV10 single point of a molecule in our DFT code, with a search for lower electronic states, 4 runs (2 to 16 atoms): 32 to 53 s each on 8 vCPUs (AMD EPYC).", "rev-vdW-DF2 single point of a molecule in our DFT code, with a search for lower electronic states, 4 runs (2 to 16 atoms): 18 to 34 s each on 8 vCPUs (AMD EPYC).", "RPBE single point of a molecule in our DFT code, with a search for lower electronic states, 4 runs (2 to 16 atoms): 9 to 20 s each on 8 vCPUs (AMD EPYC).", "HSE06-D3(BJ) single point of a molecule in our DFT code, with a search for lower electronic states, 4 runs (5 to 29 atoms): 12 to 19 s each on one H200.", "ωB97M-V single point of a molecule in our DFT code, with a search for lower electronic states, 4 runs (5 to 29 atoms): 14 to 29 s each on one H200.", "HSE06-D3(BJ) single point of a molecule in our DFT code, with a search for lower electronic states (2 atoms): 19 s on 8 vCPUs (AMD EPYC).", "ωB97M-V single point of a molecule in our DFT code, with a search for lower electronic states (2 atoms): 66 s on 8 vCPUs (AMD EPYC).", "r²SCAN+rVV10 single point of a molecule in our DFT code, with a search for lower electronic states, 3 runs (18 to 29 atoms): 46 to 47 s each on 16 vCPUs (AMD EPYC).", "rev-vdW-DF2 single point of a molecule in our DFT code, with a search for lower electronic states, 2 runs (18 to 29 atoms): 32 to 42 s each on 16 vCPUs (AMD EPYC).", "RPBE single point of a molecule in our DFT code, with a search for lower electronic states, 2 runs (18 to 29 atoms): 17 to 20 s each on 16 vCPUs (AMD EPYC).", "HSE06-D3(BJ) single point of a molecule in our DFT code, with a search for lower electronic states (18 atoms): 13 s on one H100.", "ωB97M-V single point of a molecule in our DFT code, with a search for lower electronic states (18 atoms): 23 s on one H100."]}